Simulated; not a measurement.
{"formula": "ScRuGe", "space_group": "P-62m", "property": "surface energy and work function", "of": {"face": "(1 1 -2 1)", "terminations": ["RuGe, with Sc at 0.48 Å beneath it as cut", "2 Ge, with 2 Sc at 0.24 Å beneath it as cut"]}, "method": {"name": "r²SCAN on a slab", "program": "dft", "known_error": "In our r²SCAN tests, work functions were 0.2 eV too low on average and up to 0.7 (37 faces of 16 crystals), and five elements' mean surface energies within 21% of measurement; compounds' are untested."}, "notes": ["The surface stress is rough: in our test on one face of a metal, it went from 0.8 to 1.9 N/m with the mesh and the thickness.", "The cut breaks 15.2 Sc–Ru (2.97 to 2.99 Å), 11.8 Sc–Ge (2.74 to 2.79 Å), 8.5 Ru–Ge (2.46 to 2.65 Å), 5.1 Sc–Sc (3.46 Å) and 3.4 Ru–Ru (3.04 Å) bonds per nm², for the two new faces together.", "The slab's two sides differ, so its energy and stress are their means, and any pair of numbers is in the order of the terminations.", "The slab is bare and stoichiometric. A learned potential (PET-OMat) chose its cut and starting positions, from which r²SCAN relaxed it, with its middle held. A reconstruction may have been missed, and no other thickness was tried."], "structure": {"cell": {"a": 6.959, "c": 3.456}, "sites": [["Sc", "3f", 0.4006, 0, 0], ["Ru", "3g", 0.7476, 0, 0.5], ["Ge", "1a", 0, 0, 0], ["Ge", "2d", "1/3", "2/3", 0.5]], "relaxed_in": "r²SCAN", "starting_structure": "a calculated one from the Materials Project", "slab": {"atoms": 45, "thickness_A": 12.3, "surface_cell": {"a": 7.77, "b": 7.77, "gamma": 101.7}}}, "values": {"mean_surface_energy_J_per_m2": 1.8, "work_function_eV": [4.22, 4.06], "mean_tensile_surface_stress_averaged_over_directions_N_per_m": 1.6, "outer_atoms_move_out_from_slab_middle_A": [{"Ge": 0.15, "Ru": -0.28}, {"Ge": -0.08}]}, "ground_state": {"method": "r²SCAN", "program": "dft", "energy_above_hull_meV_per_atom": 0, "magnetic_order": "none"}, "run_times": {"this_property": ["The learned potential PET-OMat, first guess at the structure, which DFT may not use (9 atoms): 9 s on 4 vCPUs (AMD EPYC).", "The learned potential PET-OMat, screening and relaxations of candidate slabs, 3 runs (at most 112 atoms): from 44 s (1 face) to 3.2 min (9 faces) on 16 vCPUs (Intel Xeon), summing to 5.0 min.", "r²SCAN relaxation in a fixed cell, 4 runs (cell with vacuum): from 36 s (27 atoms, 33 k-points, 4 steps) to 65 s (45 atoms, 25 k-points, 5 steps) on 16 vCPUs (AMD EPYC), summing to 3.2 min.", "r²SCAN single point, 4 runs (cell with vacuum): from 46 s (27 atoms, 80 k-points) to 68 s (45 atoms, 49 k-points) on 16 vCPUs (AMD EPYC), summing to 3.5 min.", "r²SCAN single point, 3 runs (9 atoms): from 90 s (1,323 k-points) to 1.7 min (1,520 k-points) on 4 vCPUs (AMD EPYC), summing to 4.8 min.", "Together these used 3.5 vCPU-hours.", "These runs were for 4 cuts of its faces together."]}}